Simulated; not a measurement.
{"material": "LiIrIn2", "space_group": "Fm-3m (225)", "method": "Plane-wave PAW DFT in our DFT code, on a perfect, fully ordered crystal, which may really be disordered, or stable only at another pressure or temperature. The main method, r²SCAN, relaxed it at 0 K within its space group, and searched its primitive cell for a lower electronic or magnetic state. Its Fermi surface is in r²SCAN, PBEsol, LAK (the meta-GGA of Lebeda, Aschebrock and Kümmel), HSE06 and r²SCAN with spin–orbit coupling, all from that structure and any moments, with no further search. Spin–orbit coupling is left out unless it's named. The interpolated bands were cut into sheets at a row of energies, for a thermal mean at 295 K, and Chambers's formula was summed over the electrons' semiclassical orbits on them, without magnetic breakdown. Except in any section on phonons, the scattering isn't calculated. Every state is assumed to have either the same mean free path λ or the same relaxation time, whose size then cancels from the weak-field Hall coefficient.", "definitions": "The Hall tensor R is that of E = (R B) × J, and is negative for electrons. Its mean is a third of its trace. The Hall density is 1/|eR|, from that mean, and counts the carriers only for a single round pocket. ρλ is the resistivity times an equal path, and its mean is that of the mean conductivity. The Hall mobility is the size of the mean R over the mean resistivity, so in an anisotropic metal it mixes directions. It's left out where the anisotropy is extreme, or puts it above the mobility for every choice of axes. The ballistic conductance is per area of the named plane. x lies along a, y in the plane of a and b, and z at right angles to both.", "tests": "Our tests, as shares of a Hall tensor's largest component (or of 0.5e-10 m³/C, if that is more), for assumed scattering: in the main method, finer meshes and sheets moved about 4,000 metals' tensors at 0 K by a median 0.3%, about one in 100 by over 10%, and the worst by 56%. Our own sum over the triangles stands in for the orbits where the usual sheets failed, where ρλ differs over tenfold between directions, or where the tensors at 0 and 295 K lie very far apart. In PBEsol, VASP with BoltzTraP2 repeated 131 cells of up to 8 atoms within a median 2.5% for equal paths and 5% for equal times, though a tenth were over about 20% off, and the worst 73%. The finer settings moved the mean transverse magnetoresistance at 100 T nm by a median 0.3% of itself and up to 20%, where it's over 0.001%. HSE06's k-mesh is twice as coarse as the others', and neither it nor the phonons' meshes were tested.", "lab_check": "Our Hall coefficients missed their lab check, which was fixed beforehand for equal paths. In 15 nonmagnetic compounds at room temperature, two of them silicides and none an aluminide, the main method's differed from the measured ones by a median 59%, with one sign wrong, and 5 of 14 elements' signs were wrong too. For equal times the compounds' differed by 57%, with no sign wrong. With the phonons' own scattering they differed by 39%, with no sign wrong, in the 14 that gave a value. Most of the measurements are of films or were read off figures, and three doubtful ones were left out. Other studies of three of our worst misses, which we looked for only afterwards, differ from those used by up to tenfold and lie nearer to ours, so these figures may overstate our errors up to twofold.", "series": ["Crystals in Fm-3m with 2 In, 1 Li and 1 X in the primitive cell: Hall coefficients", "Crystals in Fm-3m with 1 Ir, 1 Li and 2 X in the primitive cell: Hall coefficients"], "doubts": ["Some of these results are doubtful; see the notes after them."], "with_the_phonons'_scattering": {"method": "The linearised Boltzmann equation was solved at 295 K, at each functional's own 0 K lattice and without spin–orbit coupling, with harmonic phonons and their couplings from density-functional perturbation theory. It leaves out thermal expansion, anharmonicity, defects and all other scattering. The mean free path is ρλ over the resistivity, averaged over three axes.", "by_method": {"r²SCAN": {"Hall_coefficient_1e-10_m3_C": 1.49, "resistivity_uohm_cm": 8.98, "mean_free_path_nm": 10.9, "Hall_mobility_cm2_V_s": 17.0, "cell_lengths_A": [6.48, 6.48, 6.48]}, "PBEsol": {"Hall_coefficient_1e-10_m3_C": 1.42, "resistivity_uohm_cm": 8.75, "mean_free_path_nm": 11.0, "Hall_mobility_cm2_V_s": 16.0, "cell_lengths_A": [6.446, 6.446, 6.446]}, "RPBE": {"Hall_coefficient_1e-10_m3_C": 1.54, "resistivity_uohm_cm": 10.7, "mean_free_path_nm": 9.43, "Hall_mobility_cm2_V_s": 14.0, "cell_lengths_A": [6.594, 6.594, 6.594]}}, "the_resistivity's_lab_check": "This method missed its lab check. At room temperature the main method differed from the measured phonon-limited resistivities of 10 compounds by a factor of 1.6 on average (7 too low). Studies of one compound can differ by 70%. It differed from 16 less certain values, most of which include defects' resistance, by a factor of 1.9 on average (15 too low)."}, "Hall_coefficient_at_295_K_for_assumed_scattering_1e-10_m3_C": {"r²SCAN": {"equal_mean_free_paths": 0.713, "equal_relaxation_times": 1.36}, "PBEsol": {"equal_mean_free_paths": 0.699, "equal_relaxation_times": 1.36}, "LAK": {"equal_mean_free_paths": 0.707, "equal_relaxation_times": 1.31}, "HSE06": {"equal_mean_free_paths": 0.743, "equal_relaxation_times": 1.29}, "r²SCAN with spin–orbit coupling": {"equal_mean_free_paths": 0.758, "equal_relaxation_times": 1.41}}, "its_mean_for_equal_paths": {"sign": "All 5 methods with a value have it positive, though they share that assumption.", "range_across_methods_1e-10_m3_C": 0.059, "as_percent_of_their_mean_size": 8.1}, "from_that_mean": {"r²SCAN": {"sign": "as of holes", "Hall_density_1e22_per_cm3": 8.75, "Hall_density_per_atom": 1.49, "Hall_mobility_for_each_nm_of_path_cm2_V_s": 0.731}, "PBEsol": {"sign": "as of holes", "Hall_density_1e22_per_cm3": 8.92, "Hall_density_per_atom": 1.52, "Hall_mobility_for_each_nm_of_path_cm2_V_s": 0.718}, "LAK": {"sign": "as of holes", "Hall_density_1e22_per_cm3": 8.82, "Hall_density_per_atom": 1.5, "Hall_mobility_for_each_nm_of_path_cm2_V_s": 0.723}, "HSE06": {"sign": "as of holes", "Hall_density_1e22_per_cm3": 8.4, "Hall_density_per_atom": 1.43, "Hall_mobility_for_each_nm_of_path_cm2_V_s": 0.765}, "r²SCAN with spin–orbit coupling": {"sign": "as of holes", "Hall_density_1e22_per_cm3": 8.24, "Hall_density_per_atom": 1.4, "Hall_mobility_for_each_nm_of_path_cm2_V_s": 0.744}}, "by_band_in_r²SCAN_for_equal_paths": {"about": "The bands near the Fermi level, upwards in energy, but for those with next to no part. Two that a screw axis sticks together on a face of the zone count as one.", "bands": [{"percent_of_the_conductivity": 14.4, "part_of_the_mean_Hall_coefficient_1e-10_m3_C": 0.519}, {"percent_of_the_conductivity": 41.0, "part_of_the_mean_Hall_coefficient_1e-10_m3_C": 0.489}, {"percent_of_the_conductivity": 44.6, "part_of_the_mean_Hall_coefficient_1e-10_m3_C": -0.295}]}, "magnetoresistance": {"about": "The rise of the resistivity in a field, in % and to no finer than 0.001, for equal paths. It depends only on the field times the path. A mean is over fields and currents along x, y and z. These values have no lab check.", "transverse_mean": {"r²SCAN": {"100 T nm": 0.37, "1000 T nm": 15.0}, "PBEsol": {"100 T nm": 0.39, "1000 T nm": 15.0}, "LAK": {"100 T nm": 0.36, "1000 T nm": 15.0}, "HSE06": {"100 T nm": 0.36, "1000 T nm": 14.0}, "r²SCAN with spin–orbit coupling": {"100 T nm": 0.23, "1000 T nm": 13.0}}, "longitudinal_mean": {"r²SCAN": {"100 T nm": 0.32, "1000 T nm": 11.0}, "PBEsol": {"100 T nm": 0.33, "1000 T nm": 11.0}, "LAK": {"100 T nm": 0.3, "1000 T nm": 11.0}, "HSE06": {"100 T nm": 0.29, "1000 T nm": 10.0}, "r²SCAN with spin–orbit coupling": {"100 T nm": 0.19, "1000 T nm": 10.0}}}, "Fermi_surface": {"r²SCAN": {"rho_lambda_1e-16_ohm_m2": 9.75, "mean_speed_1e5_m_s": 9.91, "ballistic_conductance_1e15_S_m2": {"(001)": 0.779, "(110)": 0.759, "(111)": 0.771}}, "PBEsol": {"rho_lambda_1e-16_ohm_m2": 9.74, "mean_speed_1e5_m_s": 9.36, "ballistic_conductance_1e15_S_m2": {"(001)": 0.783, "(110)": 0.758, "(111)": 0.77}}, "LAK": {"rho_lambda_1e-16_ohm_m2": 9.78, "mean_speed_1e5_m_s": 10.0, "ballistic_conductance_1e15_S_m2": {"(001)": 0.774, "(110)": 0.759, "(111)": 0.768}}, "HSE06": {"rho_lambda_1e-16_ohm_m2": 9.72, "mean_speed_1e5_m_s": 11.3, "ballistic_conductance_1e15_S_m2": {"(001)": 0.78, "(110)": 0.761, "(111)": 0.777}}, "r²SCAN with spin–orbit coupling": {"rho_lambda_1e-16_ohm_m2": 10.2, "mean_speed_1e5_m_s": 9.18, "ballistic_conductance_1e15_S_m2": {"(001)": 0.735, "(110)": 0.73, "(111)": 0.746}}}, "at_0_K": {"Hall_coefficient_1e-10_m3_C": {"r²SCAN": {"equal_mean_free_paths": 0.713, "equal_relaxation_times": 1.35}}, "largest_change_of_a_component_with_finer_meshes_and_sheets_in_r²SCAN": {"equal_mean_free_paths": {"1e-10_m3_C": 0.0, "percent_of_the_largest_component": 0.1}, "equal_relaxation_times": {"1e-10_m3_C": 0.0, "percent_of_the_largest_component": 0.0}}}, "copper_calculated_likewise": {"Hall_coefficient_at_295_K_1e-10_m3_C": {"with_the_phonons'_scattering": {"r²SCAN": -0.399, "PBEsol": -0.389, "RPBE": -0.477}, "equal_mean_free_paths": {"r²SCAN": -0.357, "PBEsol": -0.358, "LAK": -0.35, "HSE06": -0.375}, "equal_relaxation_times": {"r²SCAN": -0.452, "PBEsol": -0.453, "LAK": -0.444, "HSE06": -0.472}}, "transverse_magnetoresistance_at_100_T_nm_percent": {"r²SCAN": 0.027, "PBEsol": 0.027, "LAK": 0.027, "HSE06": 0.028}}, "structure_in_r²SCAN": {"conventional_cell": {"lengths_A": [6.4797, 6.4797, 6.4797], "angles_deg": [90.0, 90.0, 90.0]}, "primitive_vectors_A": [[0.0, 3.2399, 3.2399], [3.2399, 0.0, 3.2399], [3.2399, 3.2399, 0.0]], "fractional_sites": [["Li", 0.0, 0.0, 0.0], ["Ir", 0.5, 0.5, 0.5], ["In", 0.25, 0.25, 0.25], ["In", 0.75, 0.75, 0.75]]}, "notes_on_the_results": {"doubts": ["In HSE06 the program warned of a possible lower state, with a gap or unpaired spins, though true metals can get that warning too. None was searched for."]}, "run_times": ["r²SCAN relaxation of the crystal, with a search for lower electronic states, in our DFT code (4 atoms): 52 s on 32 vCPUs (AMD EPYC).", "r²SCAN Fermi sheets at 295 K, with their orbits in a magnetic field, in our DFT code (4 atoms): 147 s on 16 vCPUs (Intel Xeon).", "r²SCAN Fermi sheets at 0 K, with their orbits in a magnetic field, in our DFT code, 2 runs (4 atoms): 14 to 34 s each on 16 vCPUs (AMD EPYC 9755, Intel Xeon).", "PBEsol Fermi sheets at 295 K, with their orbits in a magnetic field, in our DFT code (4 atoms): 50 s on 16 vCPUs (AMD EPYC).", "LAK Fermi sheets at 295 K, with their orbits in a magnetic field, in our DFT code (4 atoms): 74 s on 16 vCPUs (AMD EPYC).", "HSE06 Fermi sheets at 295 K, with their orbits in a magnetic field, in our DFT code (4 atoms): 197 s on 16 vCPUs (Intel Xeon).", "r²SCAN with spin–orbit coupling Fermi sheets at 295 K, with their orbits in a magnetic field, in our DFT code (4 atoms): 40 s on 16 vCPUs (AMD EPYC).", "r²SCAN phonons and their Hall coefficient, in our DFT code (4 atoms): 385 s on 32 vCPUs (Intel Xeon).", "PBEsol relaxation of the crystal, with a search for lower electronic states, in our DFT code (4 atoms): 20 s on 32 vCPUs (AMD EPYC 9755).", "PBEsol phonons and their Hall coefficient, in our DFT code (4 atoms): 353 s on 32 vCPUs (AMD EPYC 9755).", "RPBE relaxation of the crystal, with a search for lower electronic states, in our DFT code (4 atoms): 18 s on 32 vCPUs (AMD EPYC).", "RPBE phonons and their Hall coefficient, in our DFT code (4 atoms): 477 s on 32 vCPUs (AMD EPYC 9755)."]}